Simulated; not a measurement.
{"formula": "TlAgSbBr6", "space_group": "P-31c", "property": "plasma frequency and Fermi velocity", "method": {"name": "r²SCAN+rVV10", "program": "The DFT code and BoltzTraP2 26.3.1", "known_error": "In our tests on 28 metals, its plasma frequencies missed the measured ones by 13% in the median and were mostly too high, most of all in the magnets Fe and FeSn, at 1.7 and 2.6 times the measured."}, "notes": ["BoltzTraP2 interpolated the bands from 896 irreducible k-points. The sums over the Fermi surface are at 300 K, without spin–orbit coupling. The plasma frequency is Drude's, unscreened. All electrons are taken to have one mean free path λ, which isn't calculated. Correlations that make electrons heavier are left out."], "caution": "The crystal's structure or ground state is in some doubt; see the notes after the results.", "values": {"plasma_frequency_eV": 1.44, "rms_fermi_velocity_1e5_m_per_s": 2.27, "resistivity_times_mean_free_path_1e-16_ohm_m2": 57.4, "lowest_plasma_frequency_eV": 1.25, "highest_plasma_frequency_eV": 1.77, "resistivity_times_mean_free_path_along_best_axis_1e-16_ohm_m2": 40.3, "resistivity_times_mean_free_path_along_worst_axis_1e-16_ohm_m2": 72.9}, "structure": {"cell": {"a": 7.081, "c": 13.361}, "sites": [["Tl", "2b", 0, 0, 0], ["Ag", "2c", "1/3", "2/3", 0.25], ["Sb", "2d", "2/3", "1/3", 0.25], ["Br", "12i", 0.004, 0.3539, 0.6309]], "relaxed_in": "r²SCAN+rVV10", "starting_structure": "a calculated one from the Alexandria database"}, "ground_state": {"method": "r²SCAN+rVV10", "program": "dft", "energy_above_hull_meV_per_atom": 55, "magnetic_order": "none"}, "notes_on_the_results": {"notes": ["The plasma frequency is 1.25 eV in the ab plane and 1.77 along c, with a root mean square of 1.44. On their own k-mesh, these sums have 0.50 states per eV and atom at the Fermi level.", "The resistivity times λ is 72.9 × 10⁻¹⁶ Ω m² in the ab plane and 40.3 along c, with a harmonic mean of 57.4.", "The remaining notes are on the crystal's structure and ground state.", "In our runs, under 1% of the halogen-rich crystals that began from a measured structure were metals without moments. So the real crystal may distort, split its valences or take moments, and have a gap, though HSE06 seldom opened one in such a metal's own structure."]}, "run_times": {"this_property": ["r²SCAN+rVV10 single point with band energies, 9 runs (18 atoms, 108 k-points): from 12 s (bands at 28 k-points) to 84 s (bands at 896 k-points) on 16 vCPUs, summing to 7.2 min.", "BoltzTraP2, band interpolation and Boltzmann transport, 5 runs (18 atoms, 5 bands): from 2 s (28 irreducible k-points) to 7 s (896 irreducible k-points) on 4 vCPUs (AMD EPYC), summing to 15 s.", "Together these used 1.9 vCPU-hours."]}}